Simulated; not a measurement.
{"formula": "La4Bi2AsSe", "space_group": "P2/m", "property": "orbital make-up of the electronic states", "method": {"name": "r²SCAN+rVV10, with Löwdin's projections of the states", "program": "our DFT code", "known_error": "In our tests on 61 crystals, our DFT code and VASP agreed within 0.05 eV on a centre and 1 point on a share nine times in ten, but another choice of orbitals often changes a share by 10 to 60% of itself, and typically moves a centre by 0.1 eV, or by 0.3 for an early metal's d and 0.7 for a metal's p."}, "notes": ["Our DFT code projects the states on free atoms' orbitals, made orthogonal by Löwdin's method, and our own script averages over energy, so counts and shares are approximate.", "A shell's centre is the mean energy of the middle 80% of its filled states, over all its element's atoms, and its marks are the means around their 10% and 90% points. Its count includes its share of the bonds, so a formally empty shell has one too.", "Energies are from the Fermi level, and states are counted down to −12 eV, or −17 for La 5d, Bi 6s, Bi 6p, As 4s, As 4p and Se 4p. A shell may have gaps between its marks, so its centre is a mean and needn't be a level. Weight in a distant band can pull a mark far out, and the centre too.", "Densities of states are of both spins, and are converged to about 5%, except beside narrow peaks and in dips. Those at the Fermi level are averaged over about 0.1 eV, so beside a steep edge they take in its tail.", "The rest of the states lies in shells that aren't named, such as most elements' outer s, or in no orbital, as between the atoms. Most metals' empty p shells aren't projected on, so their neighbours' counts and shares take in part of that weight.", "The d shell of La is wide enough to take in part of the neighbours' states, so its weight in the filled states and at the Fermi level can be too high.", "The f shell of La is empty in the free atom, so its count is mixed in from other states, and its weight in the filled states and at the Fermi level depends much on the projection.", "These states are calculated without spin–orbit coupling, which would split Bi 6p and Se 4p."], "values": {"filled_shells": {"La 5d": {"electrons_per_atom": 2.0, "centre_eV": null, "lower_mark_eV": null, "upper_mark_eV": -0.9}, "La 4f": {"electrons_per_atom": 0.2, "centre_eV": -1.89, "lower_mark_eV": -4.6, "upper_mark_eV": -0.5}, "Bi 6s": {"electrons_per_atom": 1.6, "centre_eV": -10.64, "lower_mark_eV": -10.8, "upper_mark_eV": -10.4}, "Bi 6p": {"electrons_per_atom": 3.7, "centre_eV": -2.09, "lower_mark_eV": -3.1, "upper_mark_eV": -1.3}, "As 4s": {"electrons_per_atom": 1.5, "centre_eV": -10.47, "lower_mark_eV": -10.8, "upper_mark_eV": -10.3}, "As 4p": {"electrons_per_atom": 3.8, "centre_eV": -2.58, "lower_mark_eV": -3.2, "upper_mark_eV": -1.6}, "Se 4p": {"electrons_per_atom": 4.6, "centre_eV": -4.22, "lower_mark_eV": -4.6, "upper_mark_eV": -3.2}}, "states_at_the_fermi_level_per_eV_per_atom": 0.31, "mean_states_per_eV_per_atom_in_ranges_from_the_fermi_level": {"−1.5 to 0 eV": 0.28, "−0.3 to 0 eV": 0.25, "0 to 0.3 eV": 0.45, "0 to 1.5 eV": 0.83}, "shares_at_the_fermi_level_percent": {"La 5d": 73, "La 4f": 12, "Bi 6p": 7, "As 4p": 2, "Se 4p": 2, "the rest": 4}, "states_at_the_fermi_level_per_eV_per_atom_of_its_element": {"La 5d": 0.45, "La 4f": 0.073, "Bi 6s": 0.001, "Bi 6p": 0.091, "As 4s": 0.002, "As 4p": 0.062, "Se 4p": 0.039}}, "structure": {"cell": {"a": 7.8, "b": 4.506, "c": 7.816, "beta": 109.41}, "sites": [["La", "2m", 0.2405, 0, 0.7326], ["La", "2n", 0.2506, 0.5, 0.2649], ["Bi", "1a", 0, 0, 0], ["Bi", "1e", 0.5, 0.5, 0], ["As", "1f", 0, 0.5, 0.5], ["Se", "1g", 0.5, 0, 0.5]], "relaxed_in": "r²SCAN+rVV10", "starting_structure": "a calculated one from the Alexandria database"}, "ground_state": {"method": "r²SCAN+rVV10", "program": "our DFT code", "energy_above_hull_meV_per_atom": 32, "magnetic_order": "none"}, "notes_on_the_results": {"notes": ["Part of La 5d lies far down, among the s bands, which pull its lower mark down to −8.0 eV, and can pull its centre too, which comes out at −2.70 eV, so neither is given as a value.", "Within 1.5 eV of the Fermi level the density of states, per eV and atom and averaged over about 0.1 eV, is highest (2.45) at the upper end of that range. Within 1.5 eV of the Fermi level it is lowest (0.055) at −0.75 eV."]}, "run_times": {"this_property": ["Our DFT code, r²SCAN+rVV10 single point with density of states (8 atoms, 200 k-points, 1,215-point k-mesh for the density of states): 46 s on 16 vCPUs (AMD EPYC)."]}}